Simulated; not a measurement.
{"series": "Cu on B's site in different crystals, at a charge of −2, as a scatterer of heat", "what_changes": "the host, in order of its own conductivity", "about": "These values are gathered from the members' own records, and the series may have further members that aren't given here. A pair of members is compared in the methods that have both. The methods disagree on it if two put it in opposite orders, each by more than any stated margin, and it's otherwise too close to tell if one is within that margin. Signs are counted likewise. A percentage is null where the mean size is within the margin. Agreement between methods doesn't show that they're right.", "quantities": [{"quantity": "the thermal resistivity that 1e20 defects per cm³ add at 300 K, in m K/kW", "methods_and_checks": ["Each value is from VASP's force constants in that method, our T-matrix for one defect, and phono3py's Boltzmann equation, with our own sum over the three lowest branches. HSE06 and PBEsol take part of their force constants from r²SCAN, so the three aren't independent. Scattering by free carriers is left out, and for dopants that give them the measured added resistivity is typically four times r²SCAN's. For other impurities r²SCAN's is typically off by a factor of 1.6, either way. Both missed our pass mark of 1.5. Defects nearly always lower the conductivity, so the tally of signs says little here."], "members": [{"member": "BP", "r²SCAN": 4.49, "HSE06": 4.33, "PBEsol": 4.55}, {"member": "cubic BN", "r²SCAN": 1.89, "HSE06": 1.76, "PBEsol": 1.85}, {"member": "BAs", "r²SCAN": 6.38, "HSE06": 6.38, "PBEsol": 6.36}], "agreement": {"all methods": {"on_each_member's_sign": {"agree": 3, "disagree": 0}, "on_each_pair's_order": {"agree": 3, "disagree": 0}}, "HSE06 against r²SCAN": {"on_each_member's_sign": {"agree": 3, "disagree": 0}, "on_each_pair's_order": {"agree": 3, "disagree": 0}, "mean_difference": -0.0967, "mean_absolute_difference_as_percent_of_the_mean_size": 2.3, "mean_absolute_difference_in_changes_between_members_as_percent_of_their_mean_size": 3.6}, "PBEsol against r²SCAN": {"on_each_member's_sign": {"agree": 3, "disagree": 0}, "on_each_pair's_order": {"agree": 3, "disagree": 0}, "mean_difference": 0.0, "mean_absolute_difference_as_percent_of_the_mean_size": 0.9, "mean_absolute_difference_in_changes_between_members_as_percent_of_their_mean_size": 2.2}}}, {"quantity": "the fall in the conductivity, as a mean over directions, at 300 K with 1e20 defects per cm³, in per cent", "methods_and_checks": ["Each value is from VASP's force constants in that method, our T-matrix for one defect, and phono3py's Boltzmann equation, with our own sum over the three lowest branches. HSE06 and PBEsol take part of their force constants from r²SCAN, so the three aren't independent. Scattering by free carriers is left out, and for dopants that give them the measured added resistivity is typically four times r²SCAN's. For other impurities r²SCAN's is typically off by a factor of 1.6, either way. Both missed our pass mark of 1.5. Defects nearly always lower the conductivity, so the tally of signs says little here."], "members": [{"member": "BP", "r²SCAN": 67.0, "HSE06": 69.0, "PBEsol": 68.4}, {"member": "cubic BN", "r²SCAN": 59.9, "HSE06": 60.8, "PBEsol": 60.9}, {"member": "BAs", "r²SCAN": 90.2, "HSE06": 91.2, "PBEsol": 88.8}], "agreement": {"margin": 1.0, "all methods": {"on_each_member's_sign": {"agree": 3, "disagree": 0}, "on_each_pair's_order": {"agree": 3, "disagree": 0}}, "HSE06 against r²SCAN": {"on_each_member's_sign": {"agree": 3, "disagree": 0}, "on_each_pair's_order": {"agree": 3, "disagree": 0}, "mean_difference": 1.3, "mean_absolute_difference_as_percent_of_the_mean_size": 1.8, "mean_absolute_difference_in_changes_between_members_as_percent_of_their_mean_size": 3.6}, "PBEsol against r²SCAN": {"on_each_member's_sign": {"agree": 3, "disagree": 0}, "on_each_pair's_order": {"agree": 3, "disagree": 0}, "mean_difference": 0.333, "mean_absolute_difference_as_percent_of_the_mean_size": 1.8, "mean_absolute_difference_in_changes_between_members_as_percent_of_their_mean_size": 9.2}}}, {"quantity": "the guest's mean stiffness against being moved alone, as a change in per cent from that of the atom that it replaces", "methods_and_checks": ["Each value is from VASP's force constants in that method, our T-matrix for one defect, and phono3py's Boltzmann equation, with our own sum over the three lowest branches. HSE06 and PBEsol take part of their force constants from r²SCAN, so the three aren't independent. Scattering by free carriers is left out, and for dopants that give them the measured added resistivity is typically four times r²SCAN's. For other impurities r²SCAN's is typically off by a factor of 1.6, either way. Both missed our pass mark of 1.5."], "members": [{"member": "BP", "r²SCAN": -16.0, "HSE06": -24.0, "PBEsol": -18.0}, {"member": "cubic BN", "r²SCAN": -28.0, "HSE06": -31.0, "PBEsol": -29.0}, {"member": "BAs", "r²SCAN": -14.0, "HSE06": -20.0, "PBEsol": -14.0}], "agreement": {"margin": 2.0, "all methods": {"on_each_member's_sign": {"agree": 3, "disagree": 0}, "on_each_pair's_order": {"agree": 2, "disagree": 0, "too_close_to_tell": 1}}, "HSE06 against r²SCAN": {"on_each_member's_sign": {"agree": 3, "disagree": 0}, "on_each_pair's_order": {"agree": 2, "disagree": 0, "too_close_to_tell": 1}, "mean_difference": -5.67, "mean_absolute_difference_as_percent_of_the_mean_size": 29.3, "mean_absolute_difference_in_changes_between_members_as_percent_of_their_mean_size": 35.7}, "PBEsol against r²SCAN": {"on_each_member's_sign": {"agree": 3, "disagree": 0}, "on_each_pair's_order": {"agree": 2, "disagree": 0, "too_close_to_tell": 1}, "mean_difference": -1.0, "mean_absolute_difference_as_percent_of_the_mean_size": 5.2, "mean_absolute_difference_in_changes_between_members_as_percent_of_their_mean_size": 14.3}}}]}